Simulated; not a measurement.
{"material": "amorphous Si₆₈Al₂₆B₆ oxynitride with 45% N", "nominal_atomic_percent": {"Al": 10.39, "B": 2.4, "N": 27.01, "O": 33.02, "Si": 27.18}, "how_its_cells_were_made": "The learned potential PET-MAD-S 1.6 cooled 6 melts of about 100 atoms (starting temperature 4000 to 4400 K) at 110 to 120 K/ps, with its pressure corrected to DFT's, to 45% of their starting temperature, and then to 300 K in a few ps. VASP, in r²SCAN+rVV10 without spin, then relaxed each glass's atoms and volume at 0 K. Springs kept the hot anions from pairing. So fast a quench leaves more disorder than a real glass has, and the composition may really crystallise or unmix.", "caution": "Some of these results are doubtful; see the notes after them.", "cells": 6, "density": {"method": "The volume that VASP's r²SCAN+rVV10 gave after the learned potential's quench.", "known_error": "It was 4% from the measured density (root mean square) in 45 oxide glasses and dense films.", "g_per_cm3": 2.76}, "thermal_conductivity": {"method": "Calculated by the harmonic theory of Allen and Feldman, in r²SCAN+rVV10 without spin, by our plane-wave PAW DFT code. That relaxed each cell's atoms again at its volume, to 0.003 eV/Å, and found its force constants by perturbation theory, at 500 eV and Γ. They were interpolated to 4×4×4 wavevectors, with the long-ranged forces of the Born charges. A mode's diffusivity sums its couplings to the others by the heat flux, and we gave that sum's delta function a Gaussian's standard deviation of 1.7 meV, which is four spacings of the lower half of the modes. The modes have Bose–Einstein statistics, and the structure is frozen at every temperature. Anharmonicity, the long free paths of sound waves, any electrons' heat and a film's interfaces are left out.", "known_error": "It usually reads low, and it failed its check on films. For about 55 bulk oxide glasses at room temperature, it gave a median 0.8 of the measured value, and 0.65 to 1.1 for eight in ten. About a quarter of those were measured as diffusivities, which we multiplied by our own heat capacities. For 19 oxide and nitride films the median was 0.8 too, but that range was 0.5 to 1.6, and it predicted the changes between one laboratory's films no better than assuming none. In–Zn and In–Ga–Zn oxides read 0.45 to 0.75, and no oxide of Hf or Zr could be checked. Other temperatures are nearly unchecked, and the cold values can be much lower still, as Si₃N₄'s was at 100 K.", "numerical_tests": "In tests on three to fourteen oxide cells each, other k-points, a higher cutoff or HSE06 moved the value at 300 K by under 2%. Twice the atoms moved Al₂O₃'s by 2%, and SiO₂'s by −1 ± 8%. VASP's force constants, with our own sum, agreed within 3% in two cells.", "cautions": ["Some of these results are doubtful; see the notes after them."], "at_300_k_w_per_m_k": 1.12, "its_standard_error_over_the_cells": 0.02, "by_cell_at_300_k_w_per_m_k": {"1": 1.12, "2": 1.04, "3": 1.18, "4": 1.09, "5": 1.11, "6": 1.15}, "thermal_diffusivity_at_300_k_mm2_per_s": 0.553, "by_temperature_w_per_m_k": {"100 K": 0.45, "150 K": 0.693, "200 K": 0.876, "250 K": 1.01, "300 K": 1.12, "400 K": 1.25, "500 K": 1.34, "600 K": 1.39}, "notes_on_the_results": {"cautions": ["In cells 2 and 6, halving or doubling the Gaussian changes the value at 100 K by 12 to 13%."]}}, "minimum_thermal_conductivity": {"method": "Cahill and Pohl's formula, for comparison, with the speeds of sound from Voigt's averages of VASP's r²SCAN+rVV10 elastic constants. For those a learned potential proposed how the ions follow a strain.", "known_error": "For about 75 oxides and nitrides, the value at 300 K was a median 1.0 times the measured one, and 0.7 to 1.6 for eight in ten. Such cells' Young's moduli average about a fifth under the measured ones, so the speeds are probably a tenth low.", "longitudinal_and_transverse_speeds_km_per_s": [8.22, 4.68], "at_300_k_w_per_m_k": 1.4, "at_high_temperature_w_per_m_k": 1.9}, "thermodynamics": {"method": "Our harmonic sums over the same r²SCAN+rVV10 modes of our DFT code, at constant volume.", "known_error": "They weren't checked against measurements. They leave out anharmonicity, expansion, the glass transition and the configurational entropy.", "heat_capacity_j_per_g_k": {"100 K": 0.209, "150 K": 0.367, "200 K": 0.508, "250 K": 0.629, "300 K": 0.731, "400 K": 0.884, "500 K": 0.986, "600 K": 1.05}, "vibrational_entropy_at_300_k_j_per_k_and_mole_of_atoms": 11.8, "zero_point_energy_mev_per_atom": 106.0}, "vibrations": {"method": "Our sums over the same harmonic r²SCAN+rVV10 modes and Allen–Feldman diffusivities of our DFT code, with the cells pooled. A participation ratio is 1 where all atoms share a mode's energy equally.", "known_error": "They weren't checked against measurements. In four cells of various glasses, VASP's wavenumbers agreed within about 5 cm⁻¹ (root mean square). So small a cell describes the lowest band poorly, and overstates a localised mode's participation ratio.", "columns": ["per cent of the modes", "their mean diffusivity in mm²/s", "per cent of the conductivity at 300 K", "their mean participation ratio at Γ", "per cent of the infrared intensity at Γ, by the Born charges of every cell"], "by_wavenumber_per_cm": {"0 to 100": [2.2, 1.401, 9.4, 0.27, 0.1], "100 to 200": [9.7, 0.793, 22.9, 0.45, 0.8], "200 to 300": [12.6, 0.661, 23.0, 0.45, 1.8], "300 to 400": [13.2, 0.558, 18.4, 0.47, 4.4], "400 to 500": [11.2, 0.447, 10.8, 0.46, 7.4], "500 to 600": [8.4, 0.382, 5.8, 0.38, 6.7], "600 to 700": [8.5, 0.326, 4.1, 0.34, 8.1], "700 to 800": [8.1, 0.243, 2.3, 0.29, 10.9], "800 to 900": [7.3, 0.201, 1.4, 0.22, 16.9], "900 to 1000": [6.4, 0.189, 0.8, 0.16, 17.0], "1000 to 1100": [6.2, 0.219, 0.7, 0.15, 13.1], "1100 to 1200": [4.3, 0.211, 0.4, 0.1, 7.0], "1200 to 1300": [1.3, 0.123, 0.0, 0.05, 2.6], "1300 to 1400": [0.5, 0.082, 0.0, 0.03, 2.2], "1400 to 1500": [0.2, 0.049, 0.0, 0.02, 0.3], "1500 to 1600": [0.1, 0.021, 0.0, 0.02, 0.2], "1700 to 1800": [0.1, 0.106, 0.0, 0.02, 0.4]}}, "dielectric_response": {"method": "Perturbation theory in r²SCAN+rVV10 by our DFT code, on a shifted 2×2×2 mesh, with the ions' part from the harmonic modes at Γ. One soft mode can dominate that part in a cell, so these are medians over every cell.", "known_error": "These weren't themselves checked against measurements. In 356 oxide cells both constants were a median 2% above those of a method in VASP, whose static constant erred by about 25% against measured oxides. That one was 1.6 to 1.8 times too high for five of nine films with much La or Zr, and only 0.4 to 0.6 of the four highest measured constants, those of Nb₂O₅, SrTa₂O₆, LaLuO₃ and a bismuth borate.", "electronic_dielectric_constant": 3.11, "static_dielectric_constant": 7.0, "mean_born_charges_e": {"Al": 2.75, "B": 2.0, "N": -2.19, "O": -1.86, "Si": 3.19}}, "notes_on_the_results": {"caution": ["In these cells, as last relaxed in r²SCAN+rVV10 by our DFT code, boron has only two neighbours within 2 Å at 1 of 14 sites. The learned potential's fast quench often leaves such atoms, which a real glass needn't have. In r²SCAN+rVV10, cells with them typically have a harmonic mode at 1,800 to 2,100 cm⁻¹, which cells without them lack."]}, "run_times": ["r²SCAN+rVV10 relaxation, perturbation theory with a field and Allen–Feldman sums in our DFT code, 6 runs (100 to 103 atoms): 277 to 417 s each on 16 vCPUs (AMD EPYC)."]}